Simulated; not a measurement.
{"film": "amorphous In–Ga–Zn oxide (In:Ga:Zn = 2:1:3)", "defect": "an oxygen vacancy", "method": "Plane-wave PAW DFT in VASP 6.6.1, with the potentials In_d, Ga_d_GW, Zn, O and H, at 450 eV, in a periodic amorphous cell of about 72 metal atoms, made self-consistent at the one k-point (¼, ¼, ¼). Each run begins with a rough one in PBEsol, which in a charged cell gives a BRMIX warning, as it starts from neutral atoms. Every run is a single point at a structure that r²SCAN relaxed in our DFT code, in a cell that a learned potential had quenched. A defect's structure is a minimum from a search about one site. It needn't be the lowest there, nor its charge the stable one. The cell has one defect for about 100 O, and a uniform background cancels any charge. Its O are matched to the perfect film's by the least movement, which also names any vacant site, and a distance from the defect is from the nearest of that site and its H. r²SCAN and LAK are meta-GGAs, and HSE06 is a screened hybrid. A quadrupole coupling, as NMR sees it, is C_Q = eQV_zz/h, where V_zz is the largest principal value in size of the electric field gradient at the nucleus, with the atoms at rest and no spin. η is that tensor's asymmetry, from 0 to 1, and near 1 the sign of C_Q means little. Q is 2.85783 for ²H, −25.58 for ¹⁷O, 772 for ¹¹⁵In, 107 for ⁷¹Ga and 122 for ⁶⁷Zn, in mb (Pyykkö, Mol. Phys. 116, 1328, 2018), the last good to 8%. The cores are frozen, so their polarisation is left out. The atoms described are any H, any hydroxyl's O, the nearest metal to any H on metal and, where electrons are trapped, the nearby metal or pair of metals whose spheres gain most s electrons in r²SCAN. Beside an H, those must also match the metals that hold the electrons in our DFT code. If that leaves no O or no metal, the most changed one is added, which is that within 4 Å whose 1s level the defect moves most, up or down. In, Ga and Zn count as bonded to O within 2.65, 2.35 and 2.5 Å, and to H within 2.45, 2.2 and 2.25, and H to O within 1.3.", "film's_making": "The film is modelled by 7 cubic, periodic and stoichiometric cells of 162 atoms, with no surface and no hydrogen of their own. A learned potential cooled each from a melt, at 10 K/ps from 1,900 to 700 K, at no pressure. 3 more of this film's cells were dropped for beginning to crystallise. r²SCAN relaxed the cells to zero pressure, though a cube keeps a shear stress of about 1 GPa, and aged them: it put a vacancy (neutral, and +2) or a proton at each O, or a hydride beside each metal atom, relaxed, undid that and relaxed again, and kept any form that was over 0.04 eV lower with no O–O or metal–metal bond. A wider search can still find lower ones. A sputtered or ALD film isn't made so, and its structure may differ.", "known_errors": "Against PySCF's r²SCAN with all electrons in 11 small molecules, the gradients at In, Ga and Zn were on average 10 to 12% too small with the usual potentials, and 2 to 4% with semicore ones, which free the next s and p shells. With either they were about 4% too small at O, and 3% too large at H. In four cells of amorphous InGaZnO₄, semicore potentials raised In's by 10%, Ga's by 9% and Zn's by 4%. No value here is corrected for that. In five defects' cells with the usual potentials, a cutoff of 600 eV or four k-points moved an element's in r²SCAN by under 1% on average. No larger cell was tried, and no second code has repeated a film.", "lab_check": "Against seven measured couplings of Zn, Ga and O in crystalline oxides and hydroxides, r²SCAN's median miss was 20%, which misses our bar of 15%, LAK's 20% and HSE06's 18%. r²SCAN's were 20 to 26% too small at three Ga, 43% at the one Zn, and up to 17% too large at three O. With semicore potentials, which we tried afterwards, its median miss was 18%. We found none at In or H, or in a film.", "series": "Quadrupole couplings: oxygen vacancies in amorphous In–Ga–Zn oxide (In:Ga:Zn = 2:1:3)", "cell": {"name": "cell 1, site 143", "atoms_with_no_defect": "In24 Ga12 Zn36 O90", "side_Å": 12.56, "film's_density_g/cm³": 6.06}, "charge": "0", "metals_about_the_vacant_site_in_the_perfect_film": "InZn2", "atoms_within_4_Å_of_the_defect_or_described_below,_by_their_numbers_in_this_cell,_xyz_in_Å": "the vacant site: 0.00 0.00 0.00; In 17: -0.24 0.51 -1.09; Zn 37: 2.02 -0.76 -0.67; Zn 50: 0.36 -2.25 0.70; O 72: -1.32 -1.01 -2.11; O 122: -1.44 2.23 -0.55; O 159: 0.43 -1.35 2.39; In 22: -1.55 2.03 1.52; Zn 70: 1.06 0.50 2.88; O 160: 0.73 1.63 -2.61; O 75: 0.69 2.26 2.16; O 126: -1.64 -2.57 1.03; O 114: -1.39 0.58 2.94; O 99: 0.44 -3.16 -0.96; O 85: 2.54 -2.24 0.48; In 0: -2.64 -2.22 -0.86; Zn 64: 2.15 2.71 0.98; In 11: -2.02 -1.37 2.67; O 113: -3.62 -0.33 -0.48; Zn 46: -0.11 -2.54 -2.69; O 103: 2.99 0.23 2.37; O 83: 3.45 -0.46 -1.91", "about_this_form": ["The film doesn't go back once this defect is undone, so its changes include a lasting rearrangement."], "nuclei": [{"nucleus": "¹⁷O of atom 113", "is": "the most changed O within 4 Å", "neighbours_(and_how_many_O_each_metal_has)": "Ga at 1.79 Å (4 O), In at 2.15 Å (6 O), In at 2.16 Å (6 O)", "from_the_defect_Å": 3.67, "in_the_perfect_film": "Ga at 1.85 Å (4 O), In at 2.19 Å (6 O), In at 2.24 Å (6 O), In at 2.39 Å (6 O)", "moved_from_there_Å": 0.3, "in_the_perfect_film_in_r²SCAN": {"C_Q_MHz": -3.19, "η": 0.55}, "C_Q_MHz": {"r²SCAN": 4.21, "LAK": 3.91, "HSE06": 4.4}, "η": {"r²SCAN": 0.45, "LAK": 0.45, "HSE06": 0.46}}, {"nucleus": "¹¹⁵In of atom 17", "is": "a metal with a share of the trapped electrons", "neighbours": "O at 2.11, 2.13 and 2.17 Å; nearest metal Zn at 2.63 Å", "from_the_defect_Å": 1.23, "in_the_perfect_film": "O at 2.10, 2.13, 2.15, 2.17, 2.39 and 2.44 Å; nearest metal Zn at 2.95 Å", "moved_from_there_Å": 1.23, "s_electrons_gained_in_r²SCAN": 0.16, "in_the_perfect_film_in_r²SCAN": {"C_Q_MHz": 357, "η": 0.25}, "C_Q_MHz": {"r²SCAN": -173, "LAK": -189, "HSE06": -192}, "η": {"r²SCAN": 0.96, "LAK": 0.87, "HSE06": 0.92}}], "other_atoms_within_4_Å": {"columns": "the atom (and its neighbours), its distance from the defect in Å, C_Q in MHz in the perfect film in r²SCAN, the same here in r²SCAN, LAK and HSE06, and η here in r²SCAN", "rows": ["Zn 37 (2 O, was 3 O) 2.26 45.3 45.9 47.1 46.7 0.14", "Zn 50 (4 O, was 5 O) 2.39 -27.5 49.7 50.4 49.9 0.60", "O 72 (In3Zn) 2.68 3.10 3.12 3.02 3.23 0.48", "O 122 (In2Zn, was In3Zn) 2.72 4.21 6.10 5.67 6.37 0.37", "O 159 (In2Zn2) 2.78 2.60 3.12 2.98 3.15 0.66", "In 22 (5 O) 2.97 -232 -255 -253 -270 0.44", "Zn 70 (5 O) 3.11 -19.2 -14.9 -15.1 -15.4 0.49", "O 160 (In3Zn, was In3Zn2) 3.16 0.80 2.24 2.10 2.44 0.81", "O 75 (InZn3) 3.20 -1.58 -1.48 -1.38 -1.53 0.72", "O 126 (In3Zn) 3.22 3.04 2.72 2.57 2.90 0.63", "O 114 (In3Zn) 3.30 5.20 5.33 5.09 5.53 0.31", "O 99 (InZn2, was InZn3) 3.33 3.00 3.47 3.33 3.60 0.64", "O 85 (GaZn3) 3.42 -4.49 3.58 3.39 3.70 0.46", "In 0 (6 O) 3.55 -158 -130 -129 -138 0.47", "Zn 64 (4 O) 3.60 21.4 20.5 20.9 20.8 0.88", "In 11 (6 O) 3.62 -221 -233 -232 -244 0.29", "Zn 46 (5 O, was 4 O) 3.70 21.3 -25.5 -26.0 -26.6 0.93", "O 103 (InGaZn) 3.82 4.73 4.82 4.47 5.09 0.67", "O 83 (In2Zn2) 3.97 3.44 2.28 2.18 2.29 0.11"]}, "run_times": ["r²SCAN ground state, with core levels and field gradients, in VASP, 2 runs (161 to 162 atoms): 613 to 709 s each on 16 vCPUs (AMD EPYC, Intel Xeon).", "LAK ground state, with core levels and field gradients, in VASP (161 atoms): 691 s on 16 vCPUs (Intel Xeon).", "HSE06 ground state, with core levels and field gradients, in VASP (161 atoms): 3,066 s on 16 vCPUs (AMD EPYC)."]}